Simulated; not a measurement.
{"property": "capture of carriers at a defect's level", "host": "monoclinic HfO₂", "formula": "HfO2", "space_group": "P2_1/c", "defect": "C on a site of O next to Zr on a site of Hf", "symbol": "C_O–Zr_Hf", "level": "(0/-1)", "lies_on": "site 1 of O's 2 kinds (4 Hf at a mean 2.20 Å in the crystal)", "series": ["Capture at the levels of C_O–Zr_Hf in monoclinic HfO₂", "Capture at the (0/-1) level of C_O in monoclinic HfO₂, alone and with a neighbouring defect", "Capture at the (0/-1) level of Zr_Hf in monoclinic HfO₂, alone and with a neighbouring defect"], "method": "Every value is calculated by DFT, and not measured, in our plane-wave PAW DFT code. Each is under its method's name: the screened hybrid HSE06; DD-r²SCAN, which is r²SCAN with a share of 1/ε∞ = 0.22 of unscreened exact exchange; the middle-range hybrid HISS; or plain r²SCAN, whose gap is too narrow. The cell has 144 sites, on r²SCAN's lattice, with one mean-value k-point and smooth cutoffs centred on 510 eV (HSE06 and HISS) and 540 eV (DD-r²SCAN and r²SCAN). Each charge's start came from a search of many sites, shapes and spins in r²SCAN and HSE06, on an earlier build. HSE06 relaxed those starts. To find two states that a downhill path joins, one charge's structure is then given the other charge and relaxed. Each method relaxed both states at those spins, and followed each along the line through the minima, with closed shells kept unpolarised. Lower electronic states were searched for at both minima's structures, and not at the other points. The points take a looser SCF tolerance than the default, which moved a test's energy by under 0.2 meV. Where the carrier leaves its orbital on the defect, the difference of the two curves is extended as a straight line. Levels have Kumagai and Oba's correction (Phys. Rev. B 89, 195205), and count from that method's own band edges. The ions beyond the cell are added, as a second vibration that a point charge displaces, to the relaxation energies, Huang–Rhys factors, light, barriers and cross-sections. Cross-sections follow Alkauskas, Yan and Van de Walle (Phys. Rev. B 90, 075202), on each method's anharmonic curves. All take HSE06's electron–phonon coupling with the bands within 26 meV of the edge, uncorrected for the cell's charge, and a point charge's Sommerfeld factor at HSE06's harmonic mean mass. That analysis is by our own code. There is no spin–orbit coupling, dispersion term, vibrational entropy or narrowing of the gap by vibrations.", "lab_check": {"result": "This kind missed most of the marks that were set before it was compared with measurements. Only its levels passed. The figures are HSE06's, mostly for Si, Ge and GaN, and no gate oxide or silicon nitride was checked.", "levels": "Passed in HSE06 and DD-r²SCAN, and missed in the other two. 55 of 57 were found, and missed by 0.13 eV on average (10% of the gap), and by up to 0.67. DD-r²SCAN's missed by 0.13, HISS's by 0.18 and r²SCAN's by 0.28. Differences within a host missed by 0.14 eV, which is 90% of their mean size, though those over 0.2 eV had the right sign in 93% of pairs. The only three in oxides (Ga₂O₃ and ZnO) were all about 0.4 eV too shallow (34 to 71% of their depth). HSE06's gaps of GaN and AlN are 8% too narrow, and the other hybrids' 5 to 16% too wide. Oxides' gaps may be further off.", "relaxation_energies": "Missed. 20 were too large by 0.17 eV on average (53% of the measured mean), as an offset and not a factor, and the other hybrids' were larger still. In GaN about 0.07 eV of that comes from how the measured ones are defined. Changes within a host were good to 28%, and those over 0.1 eV had the right sign in 96% of pairs. Ten phonon energies were 37% too low, largely as they leave out the ions beyond the cell.", "light": "Missed. All 16 energies were too low, by 0.45 eV on average (17%; DD-r²SCAN's missed by 12% and HISS's by 11%) and by up to 1.3 in ZnO, though changes over 0.2 eV within a host all had the right sign. Ten widths in GaN were within 11% on average, but their order was unreliable.", "cross_sections": "Missed badly. 30 of 44 got a value. The 16 that release under three times their relaxation energy were off by a median factor of 10, and by up to 10⁵. The other 14 were off by a median factor of about 6,000, and by up to 10¹⁰ or more, nearly all too low, as were all 7 at attractive centres.", "barriers": "Missed. The cross-sections' own had a value for only 11, which missed by 0.02 eV on average, or as much as their size. Of the 16 classical barriers on the curves, 8 were under 0.1 eV, and the rest were 0.12 to 2.3 eV. So a high barrier or a small cross-section here doesn't show that the real capture is slow."}, "known_error": "A random sample, of 69 levels of 25 defects, was repeated in HSE06 in a cell about twice as large, at one k-point. In gaps over 2 eV the levels moved by 0.3% of the gap on average, the relaxation energies by 1.5% of their mean and the barriers by 5% of theirs. In narrower gaps those were 1.3%, 7% and 27%, the last mostly in a few cases. Cross-sections typically moved under twofold, but at worst by over 10⁵ (in Ge). By the later, fuller set of those repeats, about one in nine distances between the minima, and one in seven Huang–Rhys factors, moved by 10% or more. Searching 26 crossings in all coordinates changed their barriers by about 20% of their mean, and lowered 5 by over 0.1 eV. In a small cell, VASP's HSE06 repeated 172 sums of the two relaxation energies to 0.3% of their mean in the wider gaps, and to 0.5% in the narrower. In one more it ended in another electronic state, and was 55% higher. A barrier that rests on an extended curve is rough. Searching 61 defects again, with three times the random moves, found a lower state at 7 of their 183 stable charges (4%).", "definitions": "Q is the mass-weighted distance along the straight line from the higher charge's minimum (x = 0) to the lower's (x = 1). A charge's relaxation energy is its energy at the other's structure above its own minimum. Its phonon energy is from the cell's curvature along Q about that minimum, and its Huang–Rhys factor counts the phonons in its relaxation. A barrier on the curves is the least classical energy at which the two states meet, with the carrier at its band's edge. Tunnelling or a crossing off the line can make a real activation energy far lower, and a repulsive centre's field adds to it. Marcus's is (released − λ)²/4λ, for the mean relaxation energy λ, where the two are within twofold. A capture is inverted if it releases more than the final charge's relaxation energy. Light's energies are vertical ones, between the level and that band's edge. They're given where they lie in the gap and both charges keep the carrier on the defect, and don't show that it glows. A width is at half height, for a Gaussian. It takes one vibration along the line for all those in the cell, and so is narrower than they would give wherever soft and stiff ones both take part. A cross-section is for direct capture by many phonons alone, into one final structure, and is the coefficient over √(3kT/m), with the density-of-states mass. It leaves out capture through excited or hydrogen-like states, other vibrations, Auger capture and light, so a real one can be far larger. The carrier is taken to be in its band, though many oxides trap holes by themselves. A host's atom between the sites, with an empty site beside it, has sometimes just swung aside by about 1 Å, with its bonds whole. A small v is a vacancy.", "notes_with_values_in_HSE06_unless_they_name_another_method": ["In this host HSE06 traps a hole with no defect, about 0.11 eV from its band's edge. So a defect binds one only by as much as its level is deeper than that.", "Some of these results are doubtful; see the notes after them."], "band_gap_eV": {"HSE06": 5.72, "DD-r²SCAN": 6.58, "HISS": 6.58, "r²SCAN": 4.59}, "level_above_valence_band_eV": {"HSE06": 2.9, "DD-r²SCAN": 3.14, "HISS": 3.4, "r²SCAN": 1.89}, "distance_between_the_minima_u½Å": {"HSE06": 6.67, "DD-r²SCAN": 6.58, "HISS": 6.51, "r²SCAN": 6.61}, "longest_move_of_an_atom_Å": {"HSE06": 0.77, "DD-r²SCAN": 0.76, "HISS": 0.73, "r²SCAN": 0.76}, "part_of_each_relaxation_energy_from_ions_beyond_the_cell_eV": 0.28, "states": [{"charge": 0, "net_spin_μB": 0, "structure_in_HSE06": "One C lies 0.37 Å from a 4-fold site of O, with 1 O at 1.56 Å, 1 Zr at 2.11 Å and 3 Hf at 2.21 to 2.28 Å. One Zr lies on a 7-fold site of Hf, with 6 O at 2.04 to 2.38 Å and 1 C at 2.11 Å. Those two atoms are 2.11 Å apart. Of the host's other atoms, these have drawn together: Hf–O from 3.57 to 2.84 Å. Of the host's other atoms, these have drawn apart: Hf–O from 2.05 to 2.73 Å.", "relaxation_energy_eV": {"HSE06": 2.03, "DD-r²SCAN": 2.05, "HISS": 2.1, "r²SCAN": 1.68}, "phonon_energy_meV": {"HSE06": 41, "DD-r²SCAN": 40, "HISS": 43, "r²SCAN": 37}, "Huang_Rhys_factor": {"HSE06": 46.0, "DD-r²SCAN": 47.0, "HISS": 45.0, "r²SCAN": 41.0}}, {"charge": -1, "net_spin_μB": 1, "structure_in_HSE06": "One C lies on a 4-fold site of O, with 3 Hf at 2.15 to 2.27 Å, 1 Zr at 2.18 Å and 4 O at 2.66 to 2.69 Å. One Zr lies on a 7-fold site of Hf, with 6 O at 2.06 to 2.30 Å and 1 C at 2.18 Å. Those two atoms are 2.18 Å apart.", "relaxation_is_a_rough_one_from_an_extended_curve_in": "HSE06, DD-r²SCAN, HISS and r²SCAN", "relaxation_energy_eV": {"HSE06": 3.5, "DD-r²SCAN": 3.73, "HISS": 3.79, "r²SCAN": 3.43}, "phonon_energy_meV": {"HSE06": 34, "DD-r²SCAN": 35, "HISS": 34, "r²SCAN": 34}, "Huang_Rhys_factor": {"HSE06": 99.0, "DD-r²SCAN": 100.0, "HISS": 110.0, "r²SCAN": 96.0}}], "electron_capture": {"reaction": "C_O–Zr_Hf(0) + e⁻ → C_O–Zr_Hf(-1)", "centre": "neutral", "energy_released_eV": {"HSE06": 2.82, "DD-r²SCAN": 3.44, "HISS": 3.17, "r²SCAN": 2.69}, "barrier_rests_on_an_extended_curve_in": "HSE06, DD-r²SCAN, HISS and r²SCAN", "barrier_on_the_curves_eV": {"HSE06": 0.06, "DD-r²SCAN": 0.01, "HISS": 0.05, "r²SCAN": 0.07}, "Marcus's_barrier_eV": {"HSE06": 0.0, "DD-r²SCAN": 0.03, "HISS": 0.0}, "absorbed_light_that_frees_the_carrier_eV": {"HSE06": 4.85, "DD-r²SCAN": 5.49, "HISS": 5.27, "r²SCAN": 4.37}, "no_cross_section": "No usable electron–phonon coupling was obtained."}, "hole_capture": {"reaction": "C_O–Zr_Hf(-1) + h⁺ → C_O–Zr_Hf(0)", "centre": "attractive", "energy_released_eV": {"HSE06": 2.9, "DD-r²SCAN": 3.14, "HISS": 3.4, "r²SCAN": 1.89}, "barrier_rests_on_an_extended_curve_in": "r²SCAN", "barrier_on_the_curves_eV": {"HSE06": "not found, as the level stops moving", "DD-r²SCAN": "not found, as the level stops moving", "HISS": "not found, as the level stops moving", "r²SCAN": 0.01}, "Marcus's_barrier_eV": {"HSE06": 0.0, "DD-r²SCAN": 0.01, "HISS": 0.02}, "emitted_light_eV": {"HSE06": 0.87, "DD-r²SCAN": 1.09, "HISS": 1.31, "r²SCAN": 0.21}, "no_cross_section": "No usable electron–phonon coupling was obtained."}, "agreement_between_methods": {"the_level_lies": {"in the gap's upper half": "HSE06 and HISS", "in the gap's lower half": "DD-r²SCAN and r²SCAN"}, "the_electron's_capture_is": {"not inverted": "HSE06, DD-r²SCAN, HISS and r²SCAN"}, "the_hole's_capture_is": {"inverted": "HSE06, DD-r²SCAN, HISS and r²SCAN"}, "range_of_λ_among_the_hybrids_as_percent_of_its_mean": 6}, "atoms_in_HSE06": {"orbital_that_takes_the_carrier": "By Löwdin's projections at x = 0.43 and one k-point, which can make like atoms differ, it has 44% on C1 (mostly p), 19% on O1 (mostly p) and 11% on Hf3 (mostly d), and 1% on the half of the atoms that is furthest from the defect.", "bonds_and_near_distances_that_change_most_Å_from_0_to_-1": ["C1–O1 1.555 → 2.673", "Hf2–O1 2.844 → 3.654", "Hf4–O1 2.727 → 2.020", "Hf1–O9 2.097 → 2.274", "Hf3–C1 2.279 → 2.148", "O3–Zr1 2.081 → 2.191"], "columns": "atom | place at x = 0, in Å from the defect's middle | move to x = 1, in Å | moments at x = 0 and 1, in μB | Bader charges likewise", "nearest_atoms": ["C1 | 0.62 0.56 -0.64 | 0.42 0.06 0.12 | 0.00 0.54 | -1.14 -1.59", "Zr1 | -0.62 -0.56 0.64 | 0.02 0.09 -0.23 | 0.00 0.07 | 2.57 2.60", "O1 | -0.67 0.10 -1.37 | -0.76 0.09 -0.09 | 0.00 0.01 | -1.18 -1.35", "O2 | -1.83 0.98 1.21 | 0.02 0.03 -0.02 | 0.00 0.00 | -1.35 -1.35", "O3 | 0.09 -2.03 1.94 | -0.03 0.06 -0.08 | 0.00 0.00 | -1.40 -1.41", "O4 | -2.36 -1.57 0.09 | 0.01 -0.03 0.03 | 0.00 0.01 | -1.37 -1.36", "O5 | 0.53 0.54 2.17 | 0.01 0.02 -0.05 | 0.00 0.03 | -1.40 -1.40", "Hf1 | -0.07 1.85 -2.29 | -0.10 -0.20 0.15 | 0.00 0.13 | 2.67 2.68", "Hf2 | 1.96 -0.91 -1.74 | 0.08 0.00 -0.02 | 0.00 0.03 | 2.71 2.68", "Hf3 | 1.53 2.06 0.82 | 0.09 0.08 0.06 | 0.00 0.04 | 2.70 2.65", "O6 | 0.49 -2.18 -0.71 | 0.00 0.06 -0.06 | 0.00 0.01 | -1.39 -1.41", "O7 | 0.49 3.27 -0.82 | -0.03 -0.07 0.04 | 0.00 0.03 | -1.41 -1.40", "O8 | 1.44 0.57 -3.25 | -0.04 -0.02 0.07 | 0.00 0.03 | -1.41 -1.40", "Hf4 | -3.14 -1.00 -1.74 | 0.06 0.06 0.00 | 0.00 0.00 | 2.75 2.76", "O9 | 0.97 3.26 -3.44 | -0.05 -0.04 0.06 | 0.00 0.00 | -1.41 -1.41"]}, "curves_in_HSE06": {"columns": "x | Q in u½Å | the cell's energy in eV above its own minimum, of C_O–Zr_Hf(0) | of C_O–Zr_Hf(-1). Brackets mark a point that the curve leaves out, as one charge's electrons are changing their state there or before it, and a dash one that wasn't obtained.", "points": ["-0.40 | -2.69 | 2.668 | (5.621)", "-0.32 | -2.15 | 1.456 | (4.407)", "-0.23 | -1.54 | 0.638 | (3.584)", "-0.16 | -1.05 | 0.256 | (3.197)", "0.00 | 0.00 | 0.000 | (2.898)", "0.14 | 0.95 | 0.131 | 2.408", "0.29 | 1.91 | 0.422 | 1.686", "0.43 | 2.86 | 0.772 | 1.061", "0.57 | 3.81 | 1.125 | 0.592", "0.71 | 4.77 | 1.457 | 0.280", "0.86 | 5.72 | (1.637) | 0.099", "1.00 | 6.67 | (1.743) | 0.000", "1.20 | 7.99 | (2.190) | 0.325", "1.27 | 8.44 | (2.490) | 0.607", "1.39 | 9.29 | (3.321) | 1.416", "1.52 | 10.13 | (4.542) | 2.623"]}, "host_crystal": {"primitive_cell_Å": ["5.1136 0.0000 -0.0068", "0.0000 5.1816 0.0000", "-0.8647 0.0000 5.2237"], "supercell_matrix": [[-1, 2, -1], [1, 2, 1], [2, -1, -1]], "nearest_image_Å": 12.4, "means_over_directions_in_r²SCAN": {"optical_permittivity": 4.55, "static_permittivity": 17.6, "mean_longitudinal_optical_phonon_meV": 83}, "masses_of_one_band_and_valley_in_HSE06": {"electron": {"density_of_states": 1.6, "harmonic_mean": 1.3}, "hole": {"density_of_states": 3.1, "harmonic_mean": 2.7}}}, "notes_on_the_results": {"notes_with_values_in_HSE06_unless_they_name_another_method": ["C_O–Zr_Hf(0) is never the lowest charge (a negative U), by at least 0.13 eV: +1 and -2 are equal at 2.99 eV from the valence band's edge, though their lowest states and its own aren't all on one kind of site.", "In r²SCAN the search's lowest C_O–Zr_Hf(0) had a net spin of 2 μB, but that method's values here are at HSE06's spin.", "At the other charge's structure C_O–Zr_Hf(0) has a lower electronic state than the one whose values are given: by 0.72 eV in HSE06 (net spin 2 μB), 0.95 eV in DD-r²SCAN (net spin 2 μB), 0.89 eV in HISS (net spin 2 μB) and 0.69 eV in r²SCAN (net spin 2 μB).", "C_O–Zr_Hf(-1) is never the lowest charge (a negative U), by at least 0.05 eV: +1 and -2 are equal at 2.99 eV from the valence band's edge, though their lowest states and its own aren't all on one kind of site.", "In HSE06, DD-r²SCAN and HISS the level stops moving along the line before it reaches the valence band. An excited state, which an extended curve may follow, or other motions could still take it there, so this doesn't show that holes are captured slowly.", "In HSE06, DD-r²SCAN, HISS and r²SCAN the carrier changes its orbital on the defect between the minima. The curves keep to one orbital, so barriers beyond that change are less sure.", "In HSE06, DD-r²SCAN, HISS and r²SCAN an atom moves by over 0.6 Å, so one straight vibration describes the change only roughly."]}, "run_times": ["HSE06 relaxation and search for lower electronic states in our DFT code, 3 runs (144 atoms): 36 to 81 s each on one H100.", "HSE06 in our DFT code: both charges' relaxations, the points of both curves, and the searches for lower electronic states (144 atoms): 426 s on one H100.", "HSE06 relaxation of the perfect supercell, and band edges in the primitive cell, in our DFT code (144 atoms): 19 s on one H200.", "HSE06 electron–phonon couplings with the band edges in our DFT code (144 atoms): 145 s on one H100.", "DD-r²SCAN in our DFT code: both charges' relaxations, the points of both curves, and the searches for lower electronic states (144 atoms): 466 s on one H100.", "DD-r²SCAN relaxation of the perfect supercell, and band edges in the primitive cell, in our DFT code (144 atoms): 17 s on one H200.", "HISS in our DFT code: both charges' relaxations, the points of both curves, and the searches for lower electronic states (144 atoms): 477 s on one H100.", "HISS relaxation of the perfect supercell, and band edges in the primitive cell, in our DFT code (144 atoms): 49 s on one H200.", "r²SCAN in our DFT code: both charges' relaxations, the points of both curves, and the searches for lower electronic states (144 atoms): 2,160 s on 32 vCPUs (AMD EPYC 9755).", "r²SCAN relaxation of the perfect supercell, and band edges in the primitive cell, in our DFT code (144 atoms): 20 s on 32 vCPUs (AMD EPYC)."]}